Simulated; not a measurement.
{"series": "On the (110) face of a rutile dioxide, a metal atom takes 3 OiPr", "what_changes": "the compound", "about": "These values are gathered from the members' own records, and the series may have further members that aren't given here. A pair of members is compared in the methods that have both. The methods disagree on it if two put it in opposite orders, each by more than any stated margin, and it's otherwise too close to tell if one is within that margin. Signs are counted likewise. A percentage is null where the mean size is within the margin. Agreement between methods doesn't show that they're right.", "quantities": [{"quantity": "the energy to take up the last ligand from its acid, in eV", "methods_and_checks": ["A model of a step in thermal atomic layer etching. Materials and reagents are varied systematically, so this pair needn't be a known or workable etch. Each value is the energy of its equation's right side less the left, so a large positive one is a very unfavourable step. What isn't in square brackets is a gas. Each gas is the one written molecule, though some would condense or form dimers, as those of Al and Ga do strongly. Plane-wave PAW DFT, with no zero-point terms. Learned potentials proposed the structures, r²SCAN+rVV10 converged them, and any other method is a single point on those. RPBE has no dispersion term, so can put a state that dispersion binds, as it does a large adsorbed molecule, far too high. This sort missed our check against whether acetylacetone etches oxide powders continuously, a little or not at all, which tests only an order. Over 9 cases, the energy of an atom's whole removal from one flat face in r²SCAN+rVV10 put 7 of 20 like pairs (35%) in the measured order, where the mark was 75% and chance gives 50%. So these energies alone don't tell which oxides an acid etches. No other acid was tested. Split afterwards, 4 of 6 pairs of one valence were right, but only 3 of the other 14. The likely reason is that these energies lack the entropy of the gas that is used up, and so favour a metal that takes more ligands. With two or more ligands on the atom, one search alone can miss a far lower form. "], "members": [{"member": "SnO₂", "note": "[Sn with 2 OiPr, 2 H] + iPrOH → [Sn with 3 OiPr, 3 H]. With 3 OiPr, the Sn atom has moved 5.7 Å from its site, and is already partly removed. OiPr is isopropoxide. By a learned potential, the surface with 3 OiPr on its Sn atom and 3 H on its O atoms is metastable by about 2.2 eV. Its own record lists a doubt.", "r²SCAN+rVV10": -1.89, "HSE06-D3(BJ)": -1.97, "rev-vdW-DF2": -1.42, "RPBE": -0.67, "ωB97M-V": -2.1}, {"member": "TiO₂", "note": "[Ti with 2 OiPr, 2 H] + iPrOH → [Ti with 3 OiPr, 3 H]. With 3 OiPr, the Ti atom has moved 5.2 Å from its site, and is already partly removed. OiPr is isopropoxide. By a learned potential, the surface with 2 OiPr on its Ti atom and 2 H on its O atoms is metastable by about 1.3 eV. Its own record lists a doubt.", "r²SCAN+rVV10": -1.96, "HSE06-D3(BJ)": -1.94, "rev-vdW-DF2": -1.76, "RPBE": -0.63, "ωB97M-V": -2.08}], "agreement": {"margin": 0.03, "all methods but RPBE": {"on_each_member's_sign": {"agree": 2, "disagree": 0}, "on_each_pair's_order": {"agree": 0, "disagree": 0, "too_close_to_tell": 1}}, "all methods": {"on_each_member's_sign": {"agree": 2, "disagree": 0}, "on_each_pair's_order": {"agree": 0, "disagree": 1}}, "HSE06-D3(BJ) against r²SCAN+rVV10": {"on_each_member's_sign": {"agree": 2, "disagree": 0}, "on_each_pair's_order": {"agree": 0, "disagree": 0, "too_close_to_tell": 1}, "mean_difference": -0.03, "mean_absolute_difference_as_percent_of_the_mean_size": 2.6, "mean_absolute_difference_in_changes_between_members_as_percent_of_their_mean_size": 142.9}, "rev-vdW-DF2 against r²SCAN+rVV10": {"on_each_member's_sign": {"agree": 2, "disagree": 0}, "on_each_pair's_order": {"agree": 1, "disagree": 0}, "mean_difference": 0.335, "mean_absolute_difference_as_percent_of_the_mean_size": 17.4, "mean_absolute_difference_in_changes_between_members_as_percent_of_their_mean_size": 385.7}, "ωB97M-V against r²SCAN+rVV10": {"on_each_member's_sign": {"agree": 2, "disagree": 0}, "on_each_pair's_order": {"agree": 0, "disagree": 0, "too_close_to_tell": 1}, "mean_difference": -0.165, "mean_absolute_difference_as_percent_of_the_mean_size": 8.6, "mean_absolute_difference_in_changes_between_members_as_percent_of_their_mean_size": 128.6}, "RPBE against r²SCAN+rVV10": {"on_each_member's_sign": {"agree": 2, "disagree": 0}, "on_each_pair's_order": {"agree": 0, "disagree": 1}, "mean_difference": 1.27, "mean_absolute_difference_as_percent_of_the_mean_size": 66.2, "mean_absolute_difference_in_changes_between_members_as_percent_of_their_mean_size": 157.1}}}]}